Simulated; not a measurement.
{"formula": "ZnMn3O10", "space_group": "P-1", "property": "refractive index and optical absorption", "method": {"name": "r²SCAN+U+rVV10 by independent particles, moved to HSE06's gap, without excitons, local fields, phonons or spin–orbit coupling", "program": "dft", "known_error": "We have no test on magnets, and in our tests on 54 other crystals with direct gaps over 1.2 eV, it missed the refractive index measured below the gap by 3% on average."}, "notes": ["In a magnet one shift for all transitions is crude, and those within an ion's own shell, which colour many such crystals, are missing. Local fields would lower the index and the absorption most for light polarised perpendicular to its layers. In our tests on four layered semiconductors, that index less the one within the layers was 0.2 to 0.6 too high, so a large birefringence may be half the real one, and a small one many times too small or of the wrong sign.", "Local fields, which are strong in an O–O pair, would lower the index most along its bond, and can halve the birefringence.", "The onsets share the error of HSE06's gap. In our tests on 44 magnetic insulators of 3d metals, HSE06 missed the measured gap, mostly an edge of absorption, by 0.7 eV on average, and was usually too wide.", "The remaining notes are on the crystal's structure and ground state.", "In our tests on oxides, the gap in r²SCAN with a U missed measured ones by 0.5 eV on average, and was about as often too wide as too narrow.", "r²SCAN+U+rVV10 can choose the wrong magnetic order, or give one to a crystal that really has none."], "caution": "The crystal's structure or ground state is in some doubt; see the notes after the results.", "values": {"refractive_index_at_long_wavelengths": 2.05, "electronic_permittivity": 4.19, "refractive_index_at_589_nm": 2.13, "refractive_index_at_589_nm_by_polarisation": {"perpendicular to the ab plane": 1.88, "at 45° from a": 2.21, "at 15° from b": 2.27}, "birefringence_at_long_wavelengths": 0.343, "birefringence_at_589_nm": 0.385, "abbe_number": 17, "onset_of_direct_absorption_at_1_per_μm_eV": 3.69, "onset_above_band_gap_eV": 0.02, "onset_of_direct_absorption_at_10_per_μm_eV": 4.4, "direct_absorption_at_589_nm_per_μm": 0, "efficiency_of_an_ideal_solar_cell_0.5_μm_thick_by_direct_absorption_percent": 0.5}, "structure": {"cell": {"a": 7.561, "b": 7.562, "c": 7.856, "alpha": 113.97, "beta": 82.69, "gamma": 119.9}, "sites": [["Zn", "2i", 0.0235, 0.104, 0.2175], ["Mn", "2i", 0.1425, 0.7146, -0.0003], ["Mn", "2i", 0.286, 0.4287, 0.0015], ["Mn", "2i", 0.428, 0.143, 0.0004], ["O", "2i", 0.0386, 0.1935, 0.856], ["O", "2i", 0.0581, 0.4666, 0.4978], ["O", "2i", 0.1098, 0.5384, 0.1352], ["O", "2i", 0.2049, 0.0129, 0.5089], ["O", "2i", 0.1939, 0.8785, 0.8545], ["O", "2i", 0.2184, 0.1706, 0.4924], ["O", "2i", 0.3192, 0.6036, 0.8682], ["O", "2i", 0.278, 0.279, 0.147], ["O", "2i", 0.392, 0.9677, 0.1343], ["O", "2i", 0.4596, 0.314, 0.8654]], "relaxed_in": "r²SCAN+U+rVV10 (U = 1.7 eV on Mn)", "starting_structure": "a calculated one from the Alexandria database"}, "ground_state": {"method": "r²SCAN+U+rVV10", "program": "dft", "energy_above_hull_meV_per_atom": 76, "magnetic_order": "antiferromagnetic"}, "notes_on_the_results": {"notes": ["Every transition is moved up by 1.54 eV, which makes the least direct gap 3.69 eV, as in HSE06. That is also its band gap, to within 0.02 eV.", "The transition across r²SCAN+U+rVV10's least direct gap is weak: its Kane energy 2|p|²/m is 0.03 eV, as a mean over polarisations. That is summed over the 2 transitions within about 0.03 eV of the lowest. The first transition at that point whose mean Kane energy is 1 eV or more lies 1.70 eV higher.", "Some polarisation reaches 1 per μm at 3.69 eV, and at 3.80 eV all of them do, a spread of 0.11 eV. The first polarisation lies at 20° from b and the last at 38° from a, 78° apart.", "Up to 11 eV, the mean ε₂, smoothed by 0.1 eV, has peaks of 7.4 at 5.5 eV and 4.8 at 6.8 eV.", "The remaining notes are on the crystal's structure and ground state.", "The crystal's relaxation moved far from the starting structure.", "The crystal holds O₂ or O₃ units that are hardly reduced. They gain from oxygen's fitted energy without having reacted, so it looks more stable than it is."]}, "run_times": {"this_property": ["HSE06 single point with band energies (56 atoms, 12 k-points, bands at 10 k-points, spin-polarised): 2.4 min on 32 vCPUs (AMD EPYC).", "r²SCAN+U+rVV10 single point with independent-particle optics (56 atoms, 75 k-points, 450 bands, k·p interpolation between the k-points, spin-polarised): 6.4 min on 16 vCPUs (AMD EPYC).", "r²SCAN+U+rVV10 single point with independent-particle optics (56 atoms, 75 k-points, 1 k-point for the optics, 137 empty bands, spin-polarised): 4.5 min on 16 vCPUs (AMD EPYC).", "Together these used 4.1 vCPU-hours."]}}